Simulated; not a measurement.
{"formula": "C10H14F3NO3S", "space_group": "P2_1", "property": "band gap", "method": {"name": "HSE06, without phonons or spin–orbit coupling, but for the values that name the coupling", "program": "dft", "known_error": "In our tests on crystals of molecules or rare-gas atoms, HSE06's gap was 2 to 4.6 eV narrower than our G₀W₀'s and 3.8 narrower than one measured band gap, though 0.3 above one edge of absorption."}, "values": {"band_gap_eV": 4.04, "gap_type": "direct", "valence_top_at": "Γ", "conduction_bottom_at": "Γ", "least_direct_gap_eV": 4.04, "band_gap_with_spin_orbit_eV": 4.04}, "structure": {"cell": {"a": 8.193, "b": 9.066, "c": 8.718, "beta": 110.07}, "sites": [["C", "2a", 0.0091, 0, 0.2695], ["C", "2a", 0.0951, 0.6334, 0.7236], ["C", "2a", 0.0995, 0.4765, 0.5232], ["C", "2a", 0.1576, 0.6186, 0.6021], ["C", "2a", 0.203, 0.0292, 0.3002], ["C", "2a", 0.2279, 0.0925, 0.1478], ["C", "2a", 0.3327, 0.5982, 0.1283], ["C", "2a", 0.3798, 0.231, 0.7876], ["C", "2a", 0.3911, 0.9521, 0.7736], ["C", "2a", 0.4778, 0.0974, 0.759], ["H", "2a", 0.0468, 0.4394, 0.8455], ["H", "2a", 0.1101, 0.7267, 0.8043], ["H", "2a", 0.2365, 0.6935, 0.5608], ["H", "2a", 0.2268, 0.2244, 0.4367], ["H", "2a", 0.2408, 0.2214, 0.7203], ["H", "2a", 0.2698, 0.9224, 0.3221], ["H", "2a", 0.255, 0.9507, 0.6945], ["H", "2a", 0.2575, 0.5121, 0.1615], ["H", "2a", 0.271, 0.7044, 0.131], ["H", "2a", 0.33, 0.5779, 0.0039], ["H", "2a", 0.3966, 0.938, 0.8997], ["H", "2a", 0.3983, 0.2391, 0.9176], ["H", "2a", 0.4288, 0.3326, 0.7513], ["H", "2a", 0.4572, 0.8592, 0.7408], ["O", "2a", -0.002, 0.9075, 0.3985], ["O", "2a", 0.1265, 0.4188, 0.4088], ["O", "2a", 0.4263, 0.7493, 0.4557], ["N", "2a", 0.2762, 0.1198, 0.4429], ["S", "2a", 0.4892, 0.1043, 0.5505], ["F", "2a", 0.1594, 0.2285, 0.1093], ["F", "2a", 0.154, 1.0059, 0.0163], ["F", "2a", 0.3981, 0.103, 0.1685]], "relaxed_in": "r²SCAN+rVV10", "starting_structure": "a measured one from the Crystallography Open Database"}, "ground_state": {"method": "r²SCAN+rVV10", "program": "dft", "energy_above_hull_meV_per_atom": 264, "band_gap_eV": 2.94, "magnetic_order": "none"}, "notes_on_the_results": {"notes": ["Spin–orbit coupling doesn't change the gap in r²SCAN on this structure, and so is taken not to change HSE06's.", "The remaining notes are on the crystal's structure and ground state.", "Its volume ends 8% smaller than in the measured structure from which it began. The calculation leaves out thermal and zero-point expansion."]}, "run_times": {"this_property": ["HSE06 single point with band energies (64 atoms, 20 k-points, bands at 6 k-points): 45 s on 32 vCPUs (Intel Xeon).", "r²SCAN single point, 2 runs (64 atoms): 13 s (16 k-points) and 38 s (72 k-points) on 16 vCPUs (Intel Xeon).", "r²SCAN single point with band energies, 2 runs (64 atoms, 16 k-points): 16 s (bands at 5 k-points) and 36 s (bands at 68 k-points) on 16 vCPUs (Intel Xeon).", "r²SCAN+SOC single point with band energies (64 atoms, 16 k-points, with a search for the band edges over many further k-points): 3.9 min on 16 vCPUs (Intel Xeon).", "Together these used 1.9 vCPU-hours.", "Of these, the runs added for a study of the band edges with spin–orbit coupling (methods run: r²SCAN, r²SCAN+SOC) used 90 vCPU-minutes.", "A calculation may also rest on runs that weren't added for it."]}}